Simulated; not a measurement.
{"formula": "CuGa3As2Se2", "space_group": "P-4m2", "property": "point defect", "of": {"defect": "Si on Ga's site", "site": ["Ga", "1d", 0, 0, 0.5]}, "method": {"name": "HSE06 supercell at one k-point, with the atoms held where r²SCAN left them after a search in PBEsol, and corrected for its size", "program": "VASP 6.6.1, with our DFT code for the band gap and the permittivities, and pydefect 0.10.1 for the correction", "known_error": "Twenty donors' levels were 0.13 eV from measured ones on average, but the eight deeper than 0.1 eV were 0.3 off and the worst 1.2."}, "notes": ["A shallow level's depth isn't the hybrid's own, since the model takes its mass and permittivity from the study in r²SCAN.", "The remaining notes are on the crystal's structure and ground state.", "r²SCAN puts Cu's and Ag's filled d levels too high, so such a compound's gap is typically 0.6 to 1.1 eV too narrow, and can close."], "caution": "Some of these results are doubtful; see the notes after them.", "values": {"host_band_gap_eV": 0.97, "stable_charges": [1, 0], "transition_levels": [{"charges": "+1/0", "above_valence_band_eV": 0.97, "below_conduction_band_eV": 0.0, "kind": "shallow donor"}]}, "structure": {"cell": {"a": 3.976, "c": 11.282}, "sites": [["Cu", "1a", 0, 0, 0], ["Ga", "1d", 0, 0, 0.5], ["Ga", "2f", 0.5, 0.5, 0.2484], ["As", "2g", 0, 0.5, 0.3737], ["Se", "2g", 0, 0.5, 0.8801]], "relaxed_in": "r²SCAN", "starting_structure": "a calculated one, made by putting other elements into a structure from the Materials Project or the Crystallography Open Database and relaxing it with the learned potential PET-OMat"}, "ground_state": {"method": "r²SCAN", "program": "our DFT code", "energy_above_hull_meV_per_atom": 9, "magnetic_order": "none"}, "notes_on_the_results": {"notes": ["Charges from +1 to −1 were calculated, in a supercell of 64 atoms whose images lie 11.2 Å apart. There, at one mean-value k-point, away from Γ, VASP relaxed ten defect structures with PBEsol, and then, with r²SCAN, the best at each charge that the defect held. A relaxation stops, often at its first step in the second functional, once it is predicted to gain under 4 meV more in the first or 8 meV in the second, and that gain is counted. One that runs out of steps may have up to 50 meV left. The size correction (after Kumagai and Oba) uses a static permittivity of 11.5 to 12.3 by axis, from our DFT code's perturbation theory with r²SCAN. That functional gives this crystal a direct gap of only 0.30 eV, so the permittivity is a rough one, from a coarse k-mesh that avoids the points of high symmetry. Of two sites it is on the one that is lowest at a charge of +1, by 0.12 eV in PBEsol. Its other charges were started only there, and on another site its levels may differ.", "VASP then ran HSE06 on two of the defect's structures and on the perfect cell, with the atoms held. Those are the states that were stable in r²SCAN or might become so, and the hybrid hasn't tested any other charge. The valence-band top is the perfect cell's highest level, moved by r²SCAN's step from its k-point to the true top, and the gap of 1.0 eV is HSE06's by our DFT code.", "As the Fermi level rises through the gap, the defect's charge goes from +1 to 0. (+1/0) is shallow: no deeper state of its electron was found, and a hydrogen-like model with a calculated band mass of 0.083 free-electron masses binds it by under 0.01 eV. No negative state was found to be stable in the gap.", "Counting from the valence-band top, the study from r²SCAN's energies, in the same gap, has (+1/0) shallow, under 0.01 eV from the conduction-band bottom by a hydrogen-like model.", "At a charge of +1, it has 4 As at 2.39 Å, where Ga had 4 As at 2.45 Å.", "In HSE06 some of the charge is in a band at a charge of 0, so that state is left out.", "These further numbers aren't settled. A state at a charge of 0 isn't counted, since some of the charge is in a band. If it is counted, then by HSE06's own states, at +1 and 0, (+1/0) lies 0.47 eV inside the conduction band. The energy of so spread an electron depends on the cell. At its one k-point, the perfect crystal's lowest empty level lies 0.81 eV above the conduction-band bottom, and the electron gains up to 0.09 eV by exchange with itself.", "With so narrow a gap in r²SCAN the bands are far from parabolic, so the band mass is rough, and so is a shallow level's depth. Only the nearest neighbours are listed, so longer bonds may be left out."]}, "run_times": {"this_property": ["Our DFT code, r²SCAN single point (8 atoms, 50 k-points): 9 s on 4 vCPUs (AMD EPYC).", "Our DFT code, HSE06 single point with band energies, 2 runs (8 atoms, 147 k-points): 71 s (bands at 2 k-points) and 2.4 min (bands at 5 k-points) on 16 vCPUs (AMD EPYC).", "Our DFT code, HSE06 single point (8 atoms, 147 k-points): 47 s on 16 vCPUs (AMD EPYC).", "Our DFT code, r²SCAN single point with band energies (8 atoms, 150 k-points, bands at 4 k-points): 14 s on 4 vCPUs (AMD EPYC).", "Our DFT code, r²SCAN DFPT permittivity and Born charges with their ground state (8 atoms, 50 k-points): 4.5 min on 4 vCPUs (AMD EPYC).", "Our DFT code, r²SCAN DFPT Γ-point phonons with their ground state (8 atoms, 50 k-points): 24 min on 4 vCPUs (AMD EPYC).", "pydefect, finite-size charge corrections, 10 runs: 2 to 3 s each on 4 vCPUs, summing to 22 s.", "Its runs, timed or not, include those on the perfect crystal, and the semilocal search for the defect's structures."]}}